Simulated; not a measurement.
{"formula": "Ca2Ag5Zn4", "space_group": "Immm", "property": "Bader charges", "method": {"name": "r²SCAN, with Bader's analysis of the density", "program": "our DFT code", "known_error": "In our tests on over 100 crystals, our DFT code's and VASP's mean charges of an element differed by 0.01 e in the median, and by about 0.3 e at most, in perchlorates, where our DFT code's match a calculation with all the electrons."}, "notes": ["A Bader charge is not an oxidation state: in a salt it's usually smaller, and in an alloy it also counts how the atoms share the space.", "Our own script averages the atoms' charges, and gives any maximum of the density on a bond between two like atoms of a non-metal or metalloid to those atoms.", "Electrons between the atoms, as in an electride, count as an atom's unless the density has a maximum there."], "structure": {"cell": {"a": 5.603, "b": 8.981, "c": 8.675}, "sites": [["Ca", "4i", 0, 0, 0.234], ["Ag", "2b", 0, 0.5, 0.5], ["Ag", "8n", 0.2486, 0.2793, 0], ["Zn", "8l", 0, 0.3411, 0.2516]], "relaxed_in": "r²SCAN", "starting_structure": "a calculated one from the Alexandria database"}, "values": {"mean_charges_e": {"Ca": 1.4, "Ag": -0.49, "Zn": -0.09}, "mean_basin_volumes_Å3": {"Ca": 14.8, "Ag": 23.5, "Zn": 17.8}}, "ground_state": {"method": "r²SCAN", "program": "our DFT code", "energy_above_hull_meV_per_atom": 76, "magnetic_order": "none"}, "run_times": {"this_property": ["Our DFT code, r²SCAN single point with Bader charges (11 atoms, 384 k-points): 52 s on 4 vCPUs (Intel Xeon)."]}}